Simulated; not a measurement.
{"formula": "Fe2PaTiO6", "space_group": "P1", "property": "effective masses", "method": {"name": "r²SCAN+U without spin–orbit coupling or phonons, as the bare bands' conductivity masses, averaged over each edge's carriers at 300 K", "program": "The DFT code and BoltzTraP2 26.3.1"}, "notes": ["A carrier's mass is the harmonic mean over directions.", "The distance to the next band is the least at one k-point, among the states within 0.1 eV of the edge.", "A density-of-states mass is that of one band with both spins which would hold as many carriers.", "The moments are held in their order, which a real crystal may have lost at 300 K. Another order, even of nearly the same energy, can halve or double a heavy mass.", "Values are capped at 50 mₑ. A heavier mass is only rough, and the interpolation's noise can make it far too light.", "These masses can depend strongly on the U, and with the same U two codes differed by a quarter in one of our tests. Real carriers in such a crystal may hop as small polarons, which are left out.", "In reality an actinide's 5f bands are much changed by spin–orbit coupling and by correlation, which are left out, so the figures for any edge that is made of them are only a rough guide.", "Coordinates of k are in the reciprocal axes of the conventional cell.", "The remaining notes are on the crystal's structure and ground state.", "Few compounds of Pa have been made, so a missing competing phase is likelier than usual.", "In our tests on oxides, the gap in r²SCAN with a U missed measured ones by 0.5 eV on average, and was about as often too wide as too narrow.", "r²SCAN+U can choose the wrong magnetic order, or give one to a crystal that really has none."], "caution": "Some of these results are doubtful; see the notes after them.", "structure": {"cell": {"a": 5.322, "b": 5.423, "c": 5.726, "alpha": 61.8, "beta": 90.29, "gamma": 60.83}, "sites": [["Fe", "1a", 0, 0, 0], ["Fe", "1a", 0.4961, 0.0158, 0.4967], ["Pa", "1a", 0.2893, 0.4339, 0.8775], ["Ti", "1a", 0.7887, 0.4319, 0.3824], ["O", "1a", 0.0897, 0.2377, 0.1835], ["O", "1a", 0.1736, 0.225, 0.6765], ["O", "1a", 0.4181, 0.5324, 0.1839], ["O", "1a", 0.5875, 0.5382, 0.6677], ["O", "1a", 0.7028, 0.9157, 0.1722], ["O", "1a", 0.8795, 0.9389, 0.6661]], "relaxed_in": "r²SCAN+U (U = 2.5 eV on Fe and 1.4 eV on Ti)", "starting_structure": "a calculated one from the Alexandria database"}, "values": {"electron_mass_mₑ": 29, "electron_masses_by_direction_mₑ": {"at 10° from [1−10]": 18, "at 9° from [01−1]": 29, "at 6° from [101]": "over 50"}, "electron_density_of_states_mass_mₑ": 17, "effective_density_of_conduction_states_at_300_K_per_cm3": 1.8e+21, "conduction_bottom_at": "zone-boundary point k = (0, 0.5, 0)", "distance_to_the_next_conduction_band_of_its_spin_eV": 0.27, "distance_to_the_conduction_bottom_of_the_other_spin_eV": 0.09, "hole_mass_mₑ": 11, "hole_masses_by_direction_mₑ": {"at 13° from [01−1]": 5.3, "at 15° from [1−10]": 13, "at 8° from [101]": "over 50"}, "hole_density_of_states_mass_mₑ": 6.8, "effective_density_of_valence_states_at_300_K_per_cm3": 4.4e+20, "valence_top_at": "zone-boundary point k = (0, 0.5, 0)", "distance_to_the_next_valence_band_of_its_spin_eV": 0.99, "distance_to_the_valence_top_of_the_other_spin_eV": 0.87}, "ground_state": {"method": "r²SCAN+U", "program": "dft", "energy_above_hull_meV_per_atom": 115, "magnetic_order": "ferrimagnetic"}, "notes_on_the_results": {"notes": ["Electrons, whose edge lies at the zone-boundary point k = (0, 0.5, 0): 17.6 mₑ at 10° from [1−10], 29.0 at 9° from [01−1] and 72 at 6° from [101], with a harmonic mean of 28.5. Their density-of-states mass, that of one band with both spins which would hold as many carriers as all their valleys do, is 17.2 mₑ. At the edge's own wavevector, the next band of its spin lies 0.47 eV higher. Among the states within 0.1 eV of the edge, that vertical distance falls to about 0.27 eV. The other spin's edge lies about 0.09 eV higher.", "Holes, whose edge lies at the zone-boundary point k = (0, 0.5, 0): 5.31 mₑ at 13° from [01−1], 13.4 at 15° from [1−10] and 62 at 8° from [101], with a harmonic mean of 10.8. Their density-of-states mass, that of one band with both spins which would hold as many carriers as all their valleys do, is 6.77 mₑ. At the edge's own wavevector, the next band of its spin lies 1.22 eV lower. Among the states within 0.1 eV of the edge, that vertical distance falls to about 0.99 eV. The other spin's edge lies about 0.87 eV lower.", "HSE06 puts the conduction bottom at zone-boundary point k = (0.5, 0, 0), so the electrons' masses may differ from these.", "The gap of these bands, 1.01 eV, is well under HSE06's, 2.14, but HSE06 can overstate the gaps of such compounds, so either may be the nearer.", "The remaining notes are on the crystal's structure and ground state.", "The lowest calculated mixture of competing phases rests on the fitted energy of Fe, with which that metal's compounds are usually off by 0.1 eV for each of its atoms, and seldom by over 0.3. Alloys and other metal-rich compounds of Fe are left out in r²SCAN+U, and one of them might lower the mixture."], "on_the_method": {"known_error": "We have no test on magnets or on bands as narrow as its electrons' and holes', whose masses depend strongly on the functional and the U, and whose real carriers often hop as small polarons."}}, "run_times": {"this_property": ["r²SCAN+U single point with band energies, 5 runs (10 atoms, 7×7×7 k-mesh, spin-polarised): from 54 s (bands at 1 k-point) to 2.1 min (bands at 320 k-points) on 16 vCPUs (Intel Xeon), summing to 7.9 min.", "BoltzTraP2, band interpolation and Boltzmann transport (10 atoms, 6 bands, 404 irreducible k-points): 6 s on 4 vCPUs (AMD EPYC).", "Together these used 2.1 vCPU-hours."]}}